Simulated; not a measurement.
{"material": "amorphous Sc₀.₅Ti₀.₅O₁.₀₇N₀.₄₆ on In₂AsP", "family": "amorphous insulators on silicon, germanium and other cubic channels", "design": {"channel": "In2AsP", "host": "Ti", "guest": "Sc", "share": 0.5, "nitrogen": 0.3}, "what": "one cell of amorphous Sc₀.₅Ti₀.₅O₁.₀₇N₀.₄₆", "formula": "Sc21Ti21N19O45", "method": "Quenched from the melt with the learned potential PET-MAD, which also gave the vibrations, and relaxed with its cell in r²SCAN (our DFT code). The gap with vibrations is from one snapshot, so its difference from the gap at rest is noisy. A gap is at Γ. It passes over one filled level for every 20 anions, and up to as many empty ones that are spread over fewer than ten atoms. The optical permittivity is from r²SCAN in VASP.", "check_against_measurements": {"summary": "This method failed its check, against internal photoemission from one group on 12 channels and photoemission from seven groups on silicon. Between channels, a change in the insulator's conduction edge over the channel's valence edge was 0.68 eV off (root mean square), where 0.5 was allowed and predicting no change gives 0.70. A change of insulator was 0.69 eV off for electrons, against 0.64, and 0.87 for holes, against 0.92. Without silica, both were about twice as far off as predicting no change. Against internal photoemission, the conduction edges of insulators other than silica lay 0.5 eV too low on silicon, on average, and 0.5 eV too high on germanium. Barriers for holes were 0.7 eV too high on average, and Al₂O₃'s and HfO₂'s on silicon 0.9 to 2.3 eV too high. Nine of the alloy channels weren't compared, SiGe among them. The channel's gap, which the barrier for electrons subtracts, is unchecked, as are the density, the permittivity and the bonds.", "properties": {}}, "caveats": ["By our own rule, a cell is partly crystallised if its cations' strongest Bragg peak is over half a perfect crystal's. Glassy ones have 0.15 to 0.4 of it, and some lie between.", "The hybrid's gaps of these glasses can miss those of real films by about 2 eV either way. Silica's is 9.9 eV against a measured 8.9 (Afanas'ev and Stesmans, 2000)."], "quench_ps": 13.8, "partly_crystallised": false, "density_g_cm3": 3.692, "optical_permittivity_zz": 5.408, "gap_ev": {"r2scan": 2.392, "hse06": 3.3, "dielectric_dependent_pbe0": 3.528, "dielectric_dependent_pbe0_with_vibrations": 3.547}, "cations": {"Sc": {"anions_around": 6.0, "median_bond_angstrom": 2.129}, "Ti": {"anions_around": 5.333, "median_bond_angstrom": 1.968}}, "largest_force_left_ev_angstrom": 0.033, "structure_from_learned_potential": {"lattice_angstrom": [[10.958, 0.0, 0.0], [0.0, 10.958, 0.0], [0.0, 0.0, 10.958]], "sites_fractional": [["Sc", 0.9031, 0.3687, 0.3019], ["O", 0.1759, 0.504, 0.6941], ["O", 0.0963, 0.0438, 0.8807], ["Sc", 0.6125, 0.8644, 0.3129], ["Ti", 0.9293, 0.1186, 0.1516], ["O", 0.6159, 0.6661, 0.3337], ["N", 0.1872, 0.4721, 0.1561], ["Ti", 0.1859, 0.1702, 0.5138], ["O", 0.6414, 0.4137, 0.1164], ["O", 0.8995, 0.6738, 0.3036], ["O", 0.2495, 0.5693, 0.4249], ["O", 0.9267, 0.9231, 0.5713], ["O", 0.0661, 0.5305, 0.9606], ["N", 0.9436, 0.3158, 0.7277], ["Ti", 0.7875, 0.2018, 0.6748], ["Sc", 0.1534, 0.6826, 0.074], ["Ti", 0.2002, 0.1119, 0.2047], ["O", 0.5959, 0.5441, 0.7811], ["Sc", 0.2305, 0.4638, 0.8674], ["Ti", 0.0609, 0.3838, 0.0694], ["N", 0.4219, 0.4176, 0.9849], ["Sc", 0.2651, 0.0132, 0.9366], ["Sc", 0.5952, 0.5116, 0.9621], ["Ti", 0.3526, 0.5039, 0.1214], ["O", 0.7328, 0.6677, 0.6178], ["O", 0.9317, 0.5133, 0.6117], ["O", 0.9307, 0.2323, 0.0039], ["Ti", 0.5734, 0.37, 0.2652], ["N", 0.9122, 0.4455, 0.1339], ["O", 0.563, 0.6959, 0.9472], ["N", 0.6234, 0.9387, 0.9186], ["O", 0.1371, 0.3108, 0.9229], ["Sc", 0.9586, 0.9119, 0.8803], ["Sc", 0.4393, 0.1573, 0.3574], ["N", 0.7067, 0.3547, 0.6608], ["Ti", 0.772, 0.3165, 0.05], ["O", 0.6532, 0.0914, 0.7343], ["N", 0.1365, 0.0074, 0.4911], ["N", 0.0182, 0.2278, 0.4985], ["Ti", 0.3046, 0.4918, 0.5851], ["Sc", 0.5877, 0.7276, 0.5339], ["O", 0.2945, 0.1399, 0.073], ["Sc", 0.0713, 0.6391, 0.3768], ["Sc", 0.9483, 0.8443, 0.2024], ["Ti", 0.7342, 0.072, 0.9102], ["Ti", 0.5207, 0.9711, 0.7893], ["O", 0.2659, 0.8296, 0.6055], ["Sc", 0.4201, 0.618, 0.3591], ["N", 0.5682, 0.8497, 0.6816], ["O", 0.4992, 0.2314, 0.1945], ["Ti", 0.8279, 0.4493, 0.7392], ["Ti", 0.5534, 0.451, 0.6526], ["Sc", 0.7436, 0.9457, 0.6241], ["O", 0.2551, 0.2173, 0.3401], ["Sc", 0.393, 0.763, 0.9676], ["O", 0.9039, 0.0201, 0.3125], ["N", 0.4015, 0.3766, 0.692], ["O", 0.0532, 0.8141, 0.7577], ["O", 0.6919, 0.8663, 0.4706], ["O", 0.0736, 0.0107, 0.1595], ["N", 0.6608, 0.2078, 0.9764], ["O", 0.2204, 0.3582, 0.5199], ["N", 0.4268, 0.8112, 0.3784], ["N", 0.3761, 0.1198, 0.5457], ["N", 0.3579, 0.6713, 0.1698], ["O", 0.2587, 0.864, 0.0549], ["N", 0.8772, 0.0964, 0.7997], ["O", 0.7584, 0.8375, 0.2065], ["O", 0.0382, 0.4532, 0.399], ["Ti", 0.0438, 0.3845, 0.5851], ["N", 0.8003, 0.2194, 0.2253], ["O", 0.1928, 0.1979, 0.6928], ["Ti", 0.7135, 0.1472, 0.3654], ["Ti", 0.3604, 0.2066, 0.6953], ["O", 0.0467, 0.7236, 0.531], ["O", 0.8481, 0.6161, 0.8167], ["Ti", 0.1065, 0.86, 0.6056], ["O", 0.4084, 0.1316, 0.8434], ["O", 0.3129, 0.0061, 0.2893], ["O", 0.0624, 0.2424, 0.2014], ["O", 0.7397, 0.458, 0.3276], ["O", 0.7785, 0.4308, 0.9198], ["O", 0.7349, 0.6343, 0.0837], ["O", 0.1148, 0.7572, 0.244], ["Sc", 0.6631, 0.8163, 0.0554], ["Sc", 0.6698, 0.7277, 0.787], ["O", 0.8557, 0.0038, 0.0382], ["N", 0.4712, 0.5611, 0.5446], ["Ti", 0.3577, 0.8382, 0.2189], ["N", 0.7897, 0.1205, 0.5207], ["Sc", 0.2128, 0.3996, 0.3328], ["O", 0.5067, 0.8663, 0.1408], ["Sc", 0.4669, 0.2352, 0.0121], ["Sc", 0.8934, 0.5852, 0.9916], ["Ti", 0.755, 0.6106, 0.2553], ["Sc", 0.3297, 0.9382, 0.4833], ["N", 0.4205, 0.4442, 0.2758], ["O", 0.5881, 0.0455, 0.3325], ["O", 0.2803, 0.6256, 0.9426], ["O", 0.5956, 0.2657, 0.405], ["Sc", 0.9097, 0.7018, 0.6642], ["O", 0.9768, 0.7661, 0.0304], ["O", 0.3723, 0.897, 0.8454], ["Ti", 0.9575, 0.0547, 0.4699], ["Ti", 0.0141, 0.196, 0.8458], ["O", 0.8153, 0.8449, 0.7759]]}, "structure_after_r2scan": {"lattice_angstrom": [[10.681, -0.07, 0.162], [-0.07, 11.122, -0.024], [0.162, -0.024, 11.118]], "sites_fractional": [["Sc", 0.9023, 0.377, 0.2807], ["O", 0.2102, 0.5575, 0.7079], ["O", 0.0972, 0.0409, 0.8896], ["Sc", 0.5998, 0.862, 0.3086], ["Ti", 0.9276, 0.1231, 0.1448], ["O", 0.6187, 0.6756, 0.3518], ["N", 0.1929, 0.4635, 0.158], ["Ti", 0.1817, 0.1704, 0.5092], ["O", 0.6446, 0.4057, 0.103], ["O", 0.9157, 0.6743, 0.2993], ["O", 0.2532, 0.5624, 0.4285], ["O", 0.9188, 0.927, 0.5669], ["O", 0.0834, 0.5367, 0.9627], ["N", 0.9368, 0.3098, 0.7189], ["Ti", 0.7798, 0.1909, 0.676], ["Sc", 0.1659, 0.6789, 0.0738], ["Ti", 0.2003, 0.112, 0.2092], ["O", 0.6093, 0.5418, 0.7733], ["Sc", 0.2559, 0.4732, 0.8643], ["Ti", 0.0739, 0.3773, 0.0562], ["N", 0.4268, 0.4139, 0.98], ["Sc", 0.2633, 0.0069, 0.947], ["Sc", 0.6001, 0.5091, 0.9577], ["Ti", 0.36, 0.5017, 0.1207], ["O", 0.7589, 0.7259, 0.6174], ["O", 0.9119, 0.505, 0.5971], ["O", 0.9405, 0.225, 0.9978], ["Ti", 0.5826, 0.3683, 0.2561], ["N", 0.918, 0.4363, 0.1111], ["O", 0.5794, 0.6926, 0.9526], ["N", 0.5847, 0.9597, 0.9434], ["O", 0.1447, 0.3202, 0.9061], ["Sc", 0.9615, 0.9047, 0.9003], ["Sc", 0.4425, 0.159, 0.3464], ["N", 0.6955, 0.3408, 0.6639], ["Ti", 0.7799, 0.3148, 0.0372], ["O", 0.6519, 0.0739, 0.7364], ["N", 0.1313, 0.0128, 0.481], ["N", 0.0052, 0.2241, 0.4816], ["Ti", 0.3009, 0.4989, 0.5893], ["Sc", 0.5817, 0.7309, 0.5485], ["O", 0.2935, 0.139, 0.0747], ["Sc", 0.0844, 0.6415, 0.3759], ["Sc", 0.9605, 0.8439, 0.206], ["Ti", 0.7277, 0.0624, 0.9117], ["Ti", 0.5089, 0.9681, 0.7986], ["O", 0.2601, 0.8657, 0.6202], ["Sc", 0.4284, 0.6151, 0.3601], ["N", 0.5688, 0.8386, 0.7043], ["O", 0.497, 0.2321, 0.1874], ["Ti", 0.822, 0.4366, 0.7363], ["Ti", 0.5459, 0.4423, 0.6586], ["Sc", 0.7322, 0.9361, 0.6174], ["O", 0.2532, 0.2208, 0.3427], ["Sc", 0.4134, 0.7757, 0.9792], ["O", 0.8842, 0.03, 0.3116], ["N", 0.3854, 0.3767, 0.7008], ["O", 0.0246, 0.8193, 0.7497], ["O", 0.6457, 0.8854, 0.4776], ["O", 0.0702, 0.0094, 0.1669], ["N", 0.6675, 0.2078, 0.9614], ["O", 0.1974, 0.3627, 0.5358], ["N", 0.4085, 0.8052, 0.3829], ["N", 0.3678, 0.1333, 0.5439], ["N", 0.3589, 0.6639, 0.18], ["O", 0.2605, 0.8583, 0.0615], ["N", 0.8801, 0.0901, 0.7972], ["O", 0.7623, 0.825, 0.2129], ["O", 0.0344, 0.4543, 0.3886], ["Ti", 0.0209, 0.3708, 0.5564], ["N", 0.7985, 0.2244, 0.2144], ["O", 0.1694, 0.1823, 0.691], ["Ti", 0.7198, 0.141, 0.3566], ["Ti", 0.3417, 0.2051, 0.6987], ["O", 0.062, 0.732, 0.5256], ["O", 0.8567, 0.6101, 0.8071], ["Ti", 0.0956, 0.874, 0.6051], ["O", 0.3959, 0.1275, 0.8361], ["O", 0.3168, 0.0104, 0.288], ["O", 0.0646, 0.2416, 0.1937], ["O", 0.7389, 0.4697, 0.3076], ["O", 0.7817, 0.4322, 0.9126], ["O", 0.746, 0.6309, 0.0906], ["O", 0.1362, 0.7647, 0.2506], ["Sc", 0.685, 0.8239, 0.0471], ["Sc", 0.683, 0.7192, 0.7937], ["O", 0.8458, 0.0043, 0.044], ["N", 0.4764, 0.5546, 0.5506], ["Ti", 0.3411, 0.8256, 0.2274], ["N", 0.7791, 0.1165, 0.521], ["Sc", 0.2179, 0.4002, 0.3333], ["O", 0.5062, 0.8504, 0.1468], ["Sc", 0.4701, 0.2324, 0.0089], ["Sc", 0.9023, 0.582, 0.9843], ["Ti", 0.7581, 0.6313, 0.2562], ["Sc", 0.3293, 0.9471, 0.4818], ["N", 0.4286, 0.4445, 0.2736], ["O", 0.5904, 0.0454, 0.3176], ["O", 0.307, 0.6254, 0.9578], ["O", 0.6011, 0.2631, 0.3921], ["Sc", 0.9299, 0.6773, 0.6549], ["O", 0.9912, 0.7664, 0.0401], ["O", 0.3596, 0.8887, 0.8497], ["Ti", 0.9464, 0.0543, 0.4636], ["Ti", 0.0213, 0.1878, 0.8293], ["O", 0.7891, 0.8368, 0.885]]}, "run_times": ["r²SCAN and HSE06 on the channel's crystal in our DFT code (8 atoms): 118 s on 16 vCPUs (AMD EPYC).", "melt, quench and vibrations of the glass with PET-MAD, 6 runs (106 atoms): 1,530 to 4,937 s each on 4 vCPUs (AMD EPYC).", "r²SCAN relaxation of the glass in our DFT code, 6 runs (106 atoms): 172 to 680 s each on 16 vCPUs (AMD EPYC, Intel Xeon).", "levels of the glass in our DFT code, once with HSE06 and twice with dielectric-dependent PBE0, 6 runs (106 atoms): 257 to 718 s each on 16 vCPUs (AMD EPYC, Intel Xeon).", "melt and quench of the insulator on the channel with PET-MAD, 10 runs (255 atoms): 918 to 1,456 s each on 16 vCPUs (AMD EPYC).", "r²SCAN relaxation of the stack in our DFT code, 10 runs (255 atoms): 336 to 811 s each on 16 vCPUs (AMD EPYC, Intel Xeon)."]}